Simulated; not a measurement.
{"material": "amorphous SiO₂/largely crystalline HfO₂ with an oxide layer of 50% C and 50% Y", "family": "dipole layers between amorphous silica and largely crystalline hafnia", "design": {"dopant": "Y", "codopant": "C", "share": 50}, "added_cations_1e14_per_cm2": {"C": 3.63, "Y": 3.63}, "method": "Learned potentials made this structure. NEP89 quenched the two films, and PET-MAD relaxed them, and then, with every mass set to 25 u, melted the middle of the stack at 5000 K, held it at 3200 K for 4.5 ps, cooled it to 1400 K in 9 ps and then to 100 K, and relaxed it. r²SCAN at 500 eV (PAW, Γ point, dipole correction) then relaxed it for up to 12 steps, towards 0.12 eV/Å. Atoms tagged 0 stayed where the potentials put them, and those tagged 2 moved as one body. The undoped stacks' and crystalline oxides' values were calculated beforehand in the DFT code, with the same PAW files. A threshold shift is the vacuum step of a blank, which is the same stack with a layer of HfO₂, less this stack's. In trials with C alone, no chain of bonds joined the silica to the hafnia in 12 of 16 cells. The shift of such a cell is that of two separate faces with the oxide between them, and not of a bonded gate stack. About half of the carbon was free CO₂.", "check_against_measurements": "This method missed its check: for six elements, differences between mean shifts were 0.32 V off, where 0.25 was allowed and predicting no change gives 0.44. That supports a large change's direction, and not its size. The other quantities are unchecked. No measured shift was compared for C. Measured with Y alone, in other stacks: −0.14 V for 0.1 nm of its oxide, and −0.22 V for 0.7 nm (Zheng et al., IEEE Transactions on Electron Devices, 2022).", "limits": "There is no silicon channel, gate metal or fixed charge, and the layer was put at the interface by hand. The potentials have no explicit long-range electrostatics. PET-MAD's energies favour large dipoles more than r²SCAN's do, so it probably exaggerates differences between layers. The slab's free faces can set its gap. The melt's height is fixed by an assumed volume for each oxide, which the added thickness mostly repeats.", "note": "This is one small glass. Its step scatters from glass to glass by 0.6 to 1.2 V, depending on the layer, so only the mean of many is a prediction. A state's shares are as the DFT code divides it among the atoms, and another division would give other shares.", "zero_of_the_shifts": "The blank only adds HfO₂ to HfO₂, which should shift nothing, yet its vacuum step lies 0.26 ± 0.05 V from that of the stack with no layer, for an unknown cause. So the zero of these shifts is unsure by about that much, and those from the blank were mostly more negative than the measured ones.", "threshold_shift_of_all_cells_V": {"mean": -0.481, "standard_error": 0.088, "cells": 124, "mean_from_the_stack_with_no_layer": -0.215}, "r2SCAN": {"vacuum_step_hafnia_less_silica_eV": -1.27, "slab_gap_eV": 4.378, "highest_filled_state_shares": {"Si": 0.0, "O": 0.95, "Hf": 0.05, "Y": 0.0, "C": 0.0}, "lowest_empty_state_shares": {"Si": 0.0, "O": 0.42, "Hf": 0.36, "Y": 0.22, "C": 0.01}, "threshold_shift_V": -0.274, "largest_force_left_eV_per_angstrom": 0.112, "dopants": {"C": {"effective_coordination_number": 2.67, "oxygen_bond_angstrom": 1.251, "share_of_its_oxygens_on_Si": 0.09, "share_of_its_oxygens_on_Hf": 0.45}, "Y": {"effective_coordination_number": 5.13, "oxygen_bond_angstrom": 2.247, "share_of_its_oxygens_on_Si": 0.19, "share_of_its_oxygens_on_Hf": 0.71}}, "Si_O_Si_bridges": 46, "oxygens_on_one_Si": 4, "O_O_bonds": 0}, "structure_from_the_learned_potentials": {"cell_angstrom": [10.5, 10.5, 30.0], "elements": "Si O Si Si Si O O O O Si O O Si O O O O O Si O O Si O O Si Si O Si O Si O O O O Si O O Si O Si O O O Si Si O Si Si Si O Si O O O Si O O O O O O O O Si O O O O O Si O O Hf O Hf O O O O O O Hf O O O Hf Hf O Hf O O Hf Hf Hf O O Hf O Hf O O Hf Hf Hf O Hf O O O Hf O O Hf Hf Hf O O O O O O Hf O O Hf O O O O O O O O O O Hf O O Hf Hf O O O O O O Y O O O O Y C O O Y O C O O Y C O C O O", "tags": "0000100111000100000111001101100111011011100001101100001110011011110010002212121222122121222221112111211221222211221221211221112222211111121111111111111111111111111111", "positions_angstrom": [[8.664, 9.329, 6.371], [10.185, 8.838, 6.31], [7.684, 6.596, 6.224], [7.259, 2.282, 8.65], [8.047, 8.673, 11.736], [2.057, 10.131, 6.292], [5.978, 1.662, 7.857], [2.464, 5.568, 11.061], [3.863, 7.547, 11.96], [2.723, 2.345, 9.296], [9.453, 3.037, 5.378], [3.985, 9.291, 7.768], [4.941, 5.082, 6.398], [10.197, 10.093, 9.974], [10.035, 4.465, 7.627], [1.264, 8.725, 8.356], [8.048, 9.364, 7.892], [1.68, 3.224, 8.424], [7.469, 8.053, 8.691], [3.462, 9.923, 12.932], [3.571, 7.273, 9.447], [1.993, 10.114, 13.661], [6.226, 5.941, 5.881], [8.746, 0.332, 5.761], [5.204, 4.345, 9.338], [3.807, 6.406, 10.806], [8.416, 2.32, 7.535], [9.126, 0.66, 10.648], [4.1, 3.178, 9.512], [5.539, 1.998, 6.311], [4.389, 0.881, 6.04], [0.488, 6.146, 12.634], [0.5, 7.518, 10.501], [7.928, 1.326, 9.774], [3.386, 0.126, 7.082], [2.066, 2.057, 10.753], [0.285, 4.964, 10.03], [2.026, 5.938, 6.245], [8.299, 10.262, 11.726], [3.564, 9.11, 11.548], [6.697, 3.672, 9.3], [6.88, 1.986, 5.388], [7.811, 8.13, 5.623], [4.512, 8.522, 9.069], [0.859, 4.606, 8.541], [9.969, 1.88, 11.28], [0.951, 2.069, 11.978], [1.22, 8.806, 6.735], [0.922, 6.052, 11.041], [5.05, 5.389, 10.596], [9.922, 4.499, 5.998], [8.8, 5.603, 5.602], [1.813, 5.718, 7.846], [5.887, 7.891, 8.55], [0.021, 7.556, 13.438], [0.945, 3.322, 12.973], [6.67, 8.2, 12.495], [4.932, 5.23, 8.001], [3.539, 5.602, 5.779], [2.167, 9.424, 10.761], [1.147, 0.703, 12.832], [0.9, 5.006, 5.482], [4.691, 9.459, 10.405], [0.887, 8.978, 9.888], [7.953, 8.074, 10.235], [9.208, 8.024, 12.651], [4.967, 3.49, 6.087], [1.839, 7.519, 5.992], [1.167, 8.678, 13.496], [8.409, 1.913, 5.964], [7.998, 6.759, 7.839], [3.024, 1.074, 8.325], [6.237, 5.215, 23.096], [7.348, 3.465, 22.806], [4.416, 10.41, 20.511], [10.07, 10.462, 22.608], [8.064, 10.5, 18.131], [7.679, 1.716, 24.62], [3.523, 9.635, 18.387], [4.87, 1.712, 24.572], [10.069, 3.458, 22.604], [3.572, 10.462, 24.195], [5.68, 7.125, 18.783], [2.1, 10.461, 22.803], [7.35, 10.467, 22.807], [1.844, 8.668, 19.238], [0.985, 1.712, 23.085], [5.926, 5.329, 20.869], [0.987, 8.712, 23.088], [2.428, 8.713, 24.618], [2.428, 1.715, 24.611], [8.825, 3.462, 24.193], [0.987, 5.211, 23.086], [10.024, 0.064, 20.5], [8.722, 4.819, 20.036], [3.167, 7.074, 18.786], [6.238, 8.716, 23.094], [8.621, 9.014, 20.388], [1.793, 5.218, 18.708], [3.207, 4.885, 17.14], [4.821, 10.465, 22.612], [4.47, 6.882, 20.502], [4.385, 8.11, 17.446], [8.824, 10.464, 24.195], [7.681, 5.213, 24.622], [10.231, 7.268, 16.981], [10.122, 1.713, 24.565], [4.871, 5.214, 24.571], [2.099, 6.962, 22.804], [6.234, 1.715, 23.096], [0.546, 5.441, 16.867], [2.129, 0.033, 15.184], [3.573, 6.961, 24.196], [3.57, 3.462, 24.195], [7.122, 8.809, 19.108], [10.068, 6.961, 22.604], [4.871, 8.712, 24.568], [0.902, 3.508, 18.888], [2.428, 5.212, 24.617], [3.547, 1.677, 20.322], [7.797, 1.472, 15.828], [8.827, 6.962, 24.196], [7.681, 8.718, 24.622], [5.89, 0.02, 19.18], [4.598, 3.333, 20.52], [9.441, 9.171, 16.117], [4.82, 6.963, 22.612], [10.123, 5.21, 24.561], [4.82, 3.462, 22.613], [2.1, 3.464, 22.8], [10.123, 8.708, 24.564], [6.789, 4.03, 12.828], [0.682, 10.368, 18.878], [0.678, 8.779, 20.953], [3.332, 8.686, 20.768], [7.663, 9.956, 16.147], [0.74, 5.187, 20.938], [7.349, 6.966, 22.812], [10.219, 3.428, 20.448], [7.104, 1.647, 19.177], [0.69, 1.679, 21.055], [6.09, 1.777, 21.001], [8.436, 7.193, 18.29], [5.941, 8.568, 20.877], [0.606, 6.942, 18.948], [5.894, 3.316, 18.921], [0.641, 4.714, 14.599], [2.738, 5.173, 14.982], [6.204, 8.904, 17.039], [6.924, 9.407, 14.334], [8.148, 2.826, 17.562], [7.03, 5.218, 18.895], [8.643, 2.136, 16.596], [8.688, 4.408, 14.1], [1.309, 8.468, 17.128], [0.648, 0.05, 16.687], [3.438, 4.958, 20.106], [3.258, 5.579, 16.061], [3.874, 6.727, 16.061], [10.255, 6.864, 14.874], [9.621, 6.888, 20.489], [6.711, 8.207, 13.858], [6.594, 7.194, 14.505], [7.73, 4.227, 13.453], [9.884, 2.038, 16.362], [8.806, 1.762, 20.174]]}, "structure_after_r2SCAN": {"cell_angstrom": [10.5, 10.5, 30.0], "elements": "Si O Si Si Si O O O O Si O O Si O O O O O Si O O Si O O Si Si O Si O Si O O O O Si O O Si O Si O O O Si Si O Si Si Si O Si O O O Si O O O O O O O O Si O O O O O Si O O Hf O Hf O O O O O O Hf O O O Hf Hf O Hf O O Hf Hf Hf O O Hf O Hf O O Hf Hf Hf O Hf O O O Hf O O Hf Hf Hf O O O O O O Hf O O Hf O O O O O O O O O O Hf O O Hf Hf O O O O O O Y O O O O Y C O O Y O C O O Y C O C O O", "tags": "0000100111000100000111001101100111011011100001101100001110011011110010002212121222122121222221112111211221222211221221211221112222211111121111111111111111111111111111", "positions_angstrom": [[8.664, 9.329, 6.371], [10.185, 8.838, 6.31], [7.684, 6.596, 6.224], [7.259, 2.282, 8.65], [8.021, 8.616, 11.718], [2.057, 10.131, 6.292], [5.978, 1.662, 7.857], [2.457, 5.554, 11.024], [3.834, 7.53, 11.956], [2.72, 2.339, 9.291], [9.453, 3.037, 5.378], [3.985, 9.291, 7.768], [4.941, 5.082, 6.398], [10.157, 10.046, 9.961], [10.035, 4.465, 7.627], [1.264, 8.725, 8.356], [8.048, 9.364, 7.892], [1.68, 3.224, 8.424], [7.469, 8.053, 8.691], [3.398, 9.888, 12.923], [3.576, 7.268, 9.444], [1.906, 10.036, 13.609], [6.226, 5.941, 5.881], [8.746, 0.332, 5.761], [5.199, 4.34, 9.338], [3.804, 6.393, 10.799], [8.416, 2.32, 7.535], [9.081, 0.609, 10.626], [4.09, 3.176, 9.525], [5.539, 1.998, 6.311], [4.389, 0.881, 6.04], [0.451, 6.068, 12.588], [0.479, 7.488, 10.486], [7.884, 1.279, 9.757], [3.386, 0.126, 7.082], [2.052, 1.982, 10.725], [0.268, 4.935, 10.02], [2.026, 5.938, 6.245], [8.265, 10.209, 11.719], [3.533, 9.088, 11.535], [6.694, 3.669, 9.297], [6.88, 1.986, 5.388], [7.811, 8.13, 5.623], [4.512, 8.522, 9.069], [0.859, 4.606, 8.541], [9.929, 1.841, 11.218], [0.912, 1.971, 11.918], [1.22, 8.806, 6.735], [0.912, 6.024, 11.014], [5.051, 5.381, 10.596], [9.922, 4.499, 5.998], [8.8, 5.603, 5.602], [1.813, 5.718, 7.846], [5.887, 7.891, 8.55], [-0.032, 7.452, 13.41], [0.922, 3.208, 12.921], [6.61, 8.075, 12.354], [4.932, 5.23, 8.001], [3.539, 5.602, 5.779], [2.141, 9.393, 10.746], [1.044, 0.576, 12.737], [0.9, 5.006, 5.482], [4.668, 9.457, 10.408], [0.858, 8.951, 9.882], [7.994, 8.046, 10.208], [9.144, 7.954, 12.666], [4.967, 3.49, 6.087], [1.839, 7.519, 5.992], [1.116, 8.573, 13.477], [8.409, 1.913, 5.964], [7.998, 6.759, 7.839], [3.024, 1.074, 8.325], [6.238, 4.952, 22.94], [7.35, 3.202, 22.65], [4.421, 10.126, 20.348], [10.071, 10.2, 22.452], [8.073, 10.289, 17.968], [7.68, 1.453, 24.464], [3.581, 9.355, 18.293], [4.871, 1.45, 24.416], [10.07, 3.195, 22.448], [3.574, 10.2, 24.039], [5.675, 6.858, 18.639], [2.101, 10.199, 22.647], [7.351, 10.205, 22.651], [1.849, 8.423, 19.112], [0.986, 1.45, 22.929], [5.929, 5.064, 20.72], [0.988, 8.45, 22.932], [2.429, 8.451, 24.462], [2.429, 1.452, 24.455], [8.826, 3.2, 24.037], [0.988, 4.948, 22.93], [10.025, -0.186, 20.368], [8.716, 4.565, 19.886], [3.154, 6.812, 18.638], [6.239, 8.454, 22.938], [8.626, 8.773, 20.217], [1.769, 4.97, 18.607], [3.197, 4.591, 17.056], [4.822, 10.203, 22.456], [4.466, 6.6, 20.356], [4.396, 7.827, 17.307], [8.825, 10.202, 24.039], [7.682, 4.951, 24.466], [10.212, 7.071, 16.888], [10.123, 1.451, 24.409], [4.872, 4.951, 24.415], [2.1, 6.7, 22.648], [6.235, 1.453, 22.94], [0.564, 5.253, 16.748], [2.016, -0.019, 15.122], [3.574, 6.699, 24.04], [3.572, 3.2, 24.039], [7.116, 8.559, 18.964], [10.068, 6.699, 22.448], [4.872, 8.45, 24.412], [0.867, 3.257, 18.713], [2.429, 4.95, 24.461], [3.564, 1.399, 20.169], [7.689, 1.296, 15.698], [8.828, 6.7, 24.04], [7.682, 8.456, 24.466], [5.917, -0.22, 19.041], [4.594, 3.06, 20.369], [9.375, 8.947, 16.009], [4.821, 6.7, 22.456], [10.124, 4.948, 24.405], [4.821, 3.2, 22.457], [2.101, 3.202, 22.644], [10.124, 8.445, 24.408], [6.832, 3.64, 12.884], [0.705, 10.131, 18.772], [0.676, 8.524, 20.812], [3.329, 8.404, 20.648], [7.617, 9.763, 16.015], [0.744, 4.929, 20.758], [7.35, 6.704, 22.656], [10.207, 3.163, 20.289], [7.101, 1.416, 19.029], [0.69, 1.43, 20.898], [6.107, 1.543, 20.849], [8.427, 6.942, 18.167], [5.941, 8.314, 20.72], [0.6, 6.723, 18.821], [5.872, 3.064, 18.772], [0.632, 4.57, 14.536], [2.744, 4.852, 14.89], [6.215, 8.648, 16.924], [6.816, 9.175, 14.252], [8.104, 2.645, 17.419], [7.034, 4.945, 18.725], [8.562, 1.944, 16.44], [8.638, 4.108, 14.268], [1.279, 8.286, 17.003], [0.554, -0.126, 16.617], [3.436, 4.702, 19.983], [3.252, 5.27, 15.97], [3.862, 6.42, 15.959], [10.197, 6.693, 14.809], [9.607, 6.633, 20.348], [6.533, 8.017, 13.711], [6.263, 6.994, 14.292], [7.729, 3.874, 13.563], [9.795, 1.82, 16.185], [8.813, 1.507, 20.01]]}, "run_times": ["melt and quench of 2 cells with the learned potential PET-MAD, 64 runs (166 atoms): 2,106 to 6,745 s each on 4 vCPUs (AMD EPYC, Intel Xeon).", "r²SCAN relaxation, 125 runs (166 atoms): 161 to 999 s each on 16 vCPUs (AMD EPYC, Intel Xeon).", "HSE06 single point, 4 runs (166 atoms): 435 to 1,223 s each on 16 vCPUs (AMD EPYC, Intel Xeon)."]}